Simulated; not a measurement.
{"formula": "AgInGeS4", "space_group": "I-4", "property": "electric field gradients and quadrupole couplings", "method": {"name": "r²SCAN", "program": "dft", "known_error": "In our tests on 74 crystals, 83 quadrupole couplings of various elements lay typically 10% from the measured ones, and within 25% four times in five, though small ones can be far off."}, "notes": ["The gradients are for atoms at rest. Vzz is the tensor's principal value of largest size. A coupling is the size of eQVzz/h, for the isotope's tabulated quadrupole moment Q (Stone, IAEA, INDC(NDS)-0833, 2021).", "Spin–orbit coupling is left out, which can move the gradients at and beside In. In our tests it moved some heavy elements' by next to nothing, and Bi's in Bi₂Se₃ by over half.", "The remaining notes are on the crystal's structure and ground state.", "r²SCAN puts Cu's and Ag's filled d levels too high, so such a compound's gap is typically 0.6 to 1.1 eV too narrow, and can close."], "caution": "Some of these results are doubtful; see the notes after them.", "structure": {"cell": {"a": 5.607, "c": 10.465}, "sites": [["Ag", "2a", 0, 0, 0], ["In", "2c", 0, 0.5, 0.25], ["Ge", "2b", 0, 0, 0.5], ["S", "8g", 0.2065, 0.2424, 0.6277]], "relaxed_in": "r²SCAN", "starting_structure": "a calculated one, made by putting other elements into a structure from the Materials Project or the Crystallography Open Database and relaxing it with the learned potential PET-OMat"}, "values": {"sites": {"Ag": {"Vzz_1e21_V_per_m2": 6.08, "asymmetry": 0.0}, "In": {"Vzz_1e21_V_per_m2": 2.23, "asymmetry": 0.0, "Vzz_axis": "along c", "isotope": "115In", "quadrupole_coupling_size_MHz": 41.6, "highest_NQR_line_MHz": 6.93}, "Ge": {"Vzz_1e21_V_per_m2": -0.73, "asymmetry": 0.0, "isotope": "73Ge", "quadrupole_coupling_size_MHz": 3.48, "highest_NQR_line_MHz": 0.581}, "S": {"Vzz_1e21_V_per_m2": 12.2, "asymmetry": 0.93, "isotope": "33S", "quadrupole_coupling_size_MHz": 20.4, "highest_NQR_line_MHz": 11.6}}}, "ground_state": {"method": "r²SCAN", "program": "dft", "energy_above_hull_meV_per_atom": 0, "magnetic_order": "none"}, "notes_on_the_results": {"notes": ["By Löwdin's projections, In's p orbital along the axis of Vzz holds 0.51 electrons, and the two across it 0.51 each on average. These counts move charge from anions to cations, so they compare only between sites with like neighbours, and to about 0.03 electron. In our tests an imbalance of under 0.2 electron followed the gradient poorly.", "Where the asymmetry is near 1, Vzz's sign and axis say little."]}, "run_times": {"this_property": ["r²SCAN single point with electric field gradients (7 atoms, 245 k-points): 10 s on 4 vCPUs (AMD EPYC).", "r²SCAN single point (7 atoms, 245 k-points): 14 s on 4 vCPUs (AMD EPYC).", "Together these used 96 vCPU-seconds."]}}